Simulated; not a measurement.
{"material": "A free film of polar orthorhombic (Pca2₁) ZrO2 with (010) faces, 4 layers of cations thick, at its crystal's own lattice, with 2 × (H2O taken up) on each face of the cell", "series": ["A free film of polar orthorhombic (Pca2₁) ZrO2 with (010) faces, 4 layers of cations thick, at its crystal's own lattice, with both faces ended alike. What changes is the ending.", "A free film of polar orthorhombic (Pca2₁) ZrO2 with (010) faces, at its crystal's own lattice, with 2 × (H2O taken up) on each face of the cell. What changes is the thickness.", "A free film of a compound in the phase polar orthorhombic (Pca2₁) with (010) faces, 4 layers of cations thick, at its crystal's own lattice, with 2 × (H2O taken up) on each face of the cell. What changes is the compound.", "A free film of ZrO2 with faces that come from the fluorite cube's {100}, 4 layers of cations thick, at its crystal's own lattice, with 2 × (H2O taken up) on each face of the cell. What changes is the phase and its face."], "method": "Plane-wave PAW DFT in VASP 6.6.1, with static nuclei and a 600 eV cutoff, on a neutral periodic film of Zr8O20H8 with 14 Å of vacuum and a dipole correction. It was cut from the crystal's r²SCAN+rVV10 structure (indexed on a cell of 5.273, 5.062 and 5.085 Å at 90.0°, 90.0° and 90.0°), with a face of 5.085 × 5.273 Å at 90.0°. Energies are on a 2×2 k-mesh that is shifted off Γ. Levels are on a 2×2 one with Γ, which can miss a band's edge, and so are HSE06's energies, as differences from r²SCAN+rVV10's. One-shot HSE06 is HSE06's energy and levels on r²SCAN+rVV10's orbitals, without self-consistency. There is no vibrational energy, substrate or electrode. The learned potential PET-MAD, with an electrostatic term of ours, relaxed 543 arrangements of a face on 1 cut of the crystal, with the inside held, and then 48 whole films. It also relaxed 8 starts made from the forms that like films take at another thickness or strain, in a smaller cell or in a like compound. This film comes from such a start. With steps from PET-MAD, r²SCAN+rVV10 relaxed 8 structures, and this is the lowest that keeps the phase. The others ended +0.01, -0.05, +0.10, +0.13, +0.19, +0.20 and +0.24 eV from it. No larger cell was searched, and no other phase unless this film or a like one fell into it. Every atom was free, with no symmetry. The other functionals' values are single points on that structure and on its crystal's. By our own marks, a film keeps its phase if at most a twentieth of its middle layers' bonds break, as few are new, and as vectors they lie within 0.35 Å of the crystal's on average. A bond that moves by over 1.2 Å counts as broken.", "known_errors": ["r²SCAN+rVV10's adsorption energies of water, with no vibrations, against 10 heats measured on oxides' powders: 39% off on average (our mark is 25%), and 10 are too large in size; the changes between them are 59% off (mark 50%), and 26 of 33 go the right way. This missed our marks.", "r²SCAN+rVV10's adsorption energies of water and ammonia, with no vibrations, against 6 from thermal desorption off single faces of TiO2 and MgO: 24% off on average (our mark is 25%), and 5 are too large in size; the changes between them are 40% off (mark 50%), and 6 of 6 go the right way. This met our marks.", "r²SCAN+rVV10's surface energies with water, against 7 measured on powders: 62% off on average (our mark is 25%), and 0 are too large in size; the changes between them are 92% off (mark 50%), and 13 of 17 go the right way. This missed our marks.", "The crystals' ionisation energies in HSE06, one-shot or self-consistent, against 9 from photoemission on oxides and GaN: 7% off on average (our mark is 10%), and 3 are too large in size; the changes between them are 71% off (mark 50%), and 24 of 27 go the right way. This missed our marks.", "A search with twice the effort, from another seed, found a lower form, by over 0.02 J/m², in 3 of 34 films with an ending or moved ions that keep their phase. The largest gain was 0.09 J/m², or 8% of their mean surface energy.", "The records give the forms so found, but a film with no such start may have missed as much.", "With hydrogen on the faces, the levels depend on which of several nearly tied arrangements is lowest. In 33 of our first 94 watered films with several forms, those within 0.1 eV of each other differed by over 0.5 eV in the vacuum's step, and by up to 1.9 eV, or 30% of an ionisation energy.", "In PBEsol, Quantum ESPRESSO's energies for each area differ from VASP's by 1.1% on average, in 82 of our bare films.", "On average over the 319 of our bare ZrO2 films that had both, one-shot HSE06 differs from self-consistent HSE06 by 0.2% in the energy for each area, +0.05 eV (+0.6%) in the ionisation energy and +0.12 eV (+2.4%) in the gap."], "doubts": ["Some of these results are doubtful; see the notes after them."], "thickness_at_the_crystal's_density_nm": 1.01, "r²SCAN+rVV10_phase": "Of the 40 bonds that its middle has as cut, it has broken 0, and it has made 0 new. As vectors they lie 0.15 Å from the crystal's. The coordination there is 6.6. So it keeps its phase. It is only metastable, as another film that was found lies 0.05 eV a cell (6 meV per cation) lower in r²SCAN+rVV10, at the same lattice. Of the 44 bonds that that one's middle has as cut, it has broken 0, and it has made 4 new. As vectors they lie 0.43 Å from the crystal's. The coordination there is 6.1. So it has left its phase, as it was cut. Of the compound's crystals that we calculated, each turned and strained to fit, the nearest to its middle is tetragonal (P4₂/nmc), with the atoms a root-mean-square 0.05 Å off, and the next is cubic P-43m (the rhombohedral R3m phase before any strain), at 0.18 Å.", "energies": {"about": "The film's energy over that of its crystal and the gases, for the area of its two faces, so it's their mean. The cell takes up 4 H2O, as free molecules at 0 K.", "surface_energy_J_per_m2": {"r²SCAN+rVV10": -0.132, "r²SCAN": -0.171, "PBEsol": -0.189, "LDA": -0.504, "one-shot HSE06": -0.041, "HSE06": -0.046}, "the_compound's_usual_phase": "monoclinic (P2₁/c)", "the_film's_energy_over_that_phase's_crystal_and_the_gases_meV_per_cation": {"r²SCAN+rVV10": -20.3, "r²SCAN": -21.4, "PBEsol": -26.7, "LDA": -170.8, "one-shot HSE06": 45.4, "HSE06": 43.6}, "its_own_crystal's_part_of_that_meV_per_cation": {"r²SCAN+rVV10": 34.8, "r²SCAN": 50.0, "PBEsol": 52.3, "LDA": 40.1, "one-shot HSE06": 62.4, "HSE06": 62.7}, "coverage": "7.46 × (H2O taken up) per nm²", "energy_of_the_change_from_the_bare_film_eV": {"for": "each (H2O taken up)", "r²SCAN+rVV10": -1.845, "r²SCAN": -1.686, "PBEsol": -1.573, "LDA": -2.02, "one-shot HSE06": -1.48, "HSE06": -1.482, "methods_agree_on_the_sign": "yes"}}, "r²SCAN+rVV10_stress": {"about": "The film's stress beyond its crystal's, as the mean of its two faces. It's positive where a face would shrink, and x is along the cell's first axis.", "surface_stress_N_per_m": {"xx": -1.08, "yy": -0.77, "xy": -0.1}}, "r²SCAN+rVV10_polarisation": {"cations'_mean_shift_against_the_anions_along_x_y_and_the_normal_A": {"in_the_crystal": [-0.289, 0.0, 0.0], "in_the_film's_middle": [-0.235, -0.005, 0.0]}, "about_that_shift": "The film's is the crystal's, plus the mean change in each middle cation's offset from the centre of the 8 anions that are its nearest in the unstrained crystal.", "that_shift_in_the_middle_along_the_crystal's_as_percent_of_it": 81}, "levels_eV": {"the_top's_vacuum_over_the_bottom's": {"r²SCAN+rVV10": 0.0, "r²SCAN": 0.0, "PBEsol": 0.0, "LDA": 0.0, "HSE06": 0.0}, "about_the_edges": "Against the vacuum beside each face. The film's own edges are its last filled and first empty levels, wherever in the film they lie. The crystal's edges are those of the bulk, placed by the mean potential at the middle layers' cations, so they leave out surface states and confinement.", "the_film's_own_edges": {"r²SCAN+rVV10": {"top": {"ionisation_energy": 5.66, "electron_affinity": 1.22}, "bottom": {"ionisation_energy": 5.66, "electron_affinity": 1.22}, "gap": 4.44}, "one-shot HSE06": {"top": {"ionisation_energy": 6.41, "electron_affinity": 0.73}, "bottom": {"ionisation_energy": 6.41, "electron_affinity": 0.73}, "gap": 5.68}, "HSE06": {"top": {"ionisation_energy": 6.37, "electron_affinity": 0.78}, "bottom": {"ionisation_energy": 6.37, "electron_affinity": 0.78}, "gap": 5.59}}, "the_crystal's_edges": {"r²SCAN+rVV10": {"top": {"ionisation_energy": 5.69, "electron_affinity": 1.31}, "bottom": {"ionisation_energy": 5.69, "electron_affinity": 1.31}, "gap": 4.38}, "one-shot HSE06": {"top": {"ionisation_energy": 6.44, "electron_affinity": 0.83}, "bottom": {"ionisation_energy": 6.44, "electron_affinity": 0.83}, "gap": 5.61}, "HSE06": {"top": {"ionisation_energy": 6.42, "electron_affinity": 0.91}, "bottom": {"ionisation_energy": 6.42, "electron_affinity": 0.91}, "gap": 5.51}}, "change_in_the_crystal's_ionisation_energy_from_the_bare_film_as_the_faces'_mean": {"r²SCAN+rVV10": -1.94, "one-shot HSE06": -1.94, "HSE06": -1.98, "methods_agree_on_the_sign": "yes"}}, "r²SCAN+rVV10_structure": {"about": "Coordinations are Hoppe's effective ones, with their weighted bond lengths. An anion's charge is Bader's, with its hydrogens'. A face's anions are those down to 1.2 Å under its outer layer of cations.", "space_group_within_0.05_A": "Pc", "its_cut_leaves_two_like_faces": true, "the_crystal": {"coordination": 6.8, "bond_A": 2.148, "bader_charge_e": 2.68, "anions": ["4 O on 3 cations at 2.12 Å, -1.33 e", "4 O on 4 cations at 2.19 Å, -1.35 e"]}, "layers_of_cations_from_the_top": {"coordination": [6.7, 6.6, 6.6, 6.7], "bond_A": [2.152, 2.141, 2.141, 2.152], "bader_charge_e": [2.7, 2.68, 2.68, 2.7]}, "spacings_between_them_A": [2.672, 2.406, 2.672], "their_changes_from_the_crystal's_percent": [-1.2, 2.0, -1.2], "each_face's_anions_and_any_foreign_ones_inside": {"top": ["2 O on 3 cations at 2.11 Å, -1.32 e", "4 OH on 2 cations at 2.21 Å, -0.69 e"], "bottom": ["2 O on 3 cations at 2.11 Å, -1.32 e", "4 OH on 2 cations at 2.21 Å, -0.69 e"]}, "cell_A": [[5.085, 0.0, 0.0], [0.0, 5.273, 0.0], [0.0, 0.0, 26.0]], "fractional_positions": {"H": "0.9892 0.2312 0.7304; 0.0054 0.7515 0.7212; 0.3109 0.4683 0.6996; 0.6962 0.9434 0.6950; 0.6962 0.4434 0.3050; 0.3108 0.9684 0.3004; 0.0053 0.2514 0.2788; 0.9891 0.7312 0.2696", "O": "0.9383 0.1615 0.6977; 0.4374 0.3287 0.6947; 0.0645 0.6772 0.6894; 0.5637 0.8134 0.6870; 0.0791 0.3476 0.6088; 0.5833 0.1515 0.6078; 0.0744 0.8502 0.5881; 0.5746 0.6470 0.5869; 0.4910 0.2754 0.5059; 0.9917 0.2202 0.5055; 0.9917 0.7202 0.4945; 0.4910 0.7754 0.4941; 0.5745 0.1470 0.4131; 0.0743 0.3501 0.4119; 0.5833 0.6515 0.3922; 0.0791 0.8475 0.3912; 0.5636 0.3134 0.3130; 0.0644 0.1772 0.3106; 0.4374 0.8287 0.3053; 0.9383 0.6615 0.3023", "Zr": "0.2568 0.0206 0.6491; 0.7444 0.4794 0.6490; 0.2378 0.5223 0.5466; 0.7391 0.9725 0.5459; 0.7391 0.4725 0.4541; 0.2377 0.0223 0.4534; 0.7443 0.9794 0.3510; 0.2568 0.5206 0.3509"}}, "notes_on_the_results": {"doubts": ["It lies on another cut of the crystal than the one that breaks the fewest bonds, on which it ended higher or left its phase. Like films may lie on either cut, and a difference between them can be mainly due to that.", "The bare film that its change counts from lies on another cut of the crystal, so that change includes rearranging the film from one cut to the other.", "The bare film that its change counts from is only metastable, 0.32 J/m² over one that has left the phase, in r²SCAN+rVV10.", "No barrier towards the lower film was calculated, so this one may only rest on a shoulder on the way there."]}, "run_times": ["a crystal's r²SCAN+rVV10 relaxation in VASP, with steps from PET-MAD, 10 runs (12 to 24 atoms): 274 to 1,537 s each on 16 vCPUs (AMD EPYC, Intel Xeon).", "a search of the faces with the learned potential PET-MAD, 5 runs (24 to 36 atoms): 135 to 400 s each on 16 vCPUs (AMD EPYC, Intel Xeon).", "a film's r²SCAN+rVV10 relaxation in VASP, with steps from PET-MAD, 11 runs (24 to 36 atoms): 191 to 629 s each on 16 vCPUs (AMD EPYC, Intel Xeon).", "relaxations with the learned potential PET-MAD, 8 runs (24 to 36 atoms): 20 to 49 s each on 8 vCPUs (AMD EPYC, Intel Xeon).", "a film's single points in VASP, in r²SCAN+rVV10, r²SCAN, PBEsol and the LDA, with Bader's charges by critic2, 2 runs (24 to 36 atoms): 244 to 733 s each on 16 vCPUs (AMD EPYC, Intel Xeon).", "a film's one-shot HSE06 single point in VASP, after one in r²SCAN+rVV10, 2 runs (24 to 36 atoms): 168 to 437 s each on 16 vCPUs (Intel Xeon).", "a film's HSE06 single point in VASP, after one in r²SCAN+rVV10, 2 runs (24 to 36 atoms): 1,469 to 2,691 s each on 16 vCPUs (AMD EPYC, Intel Xeon).", "a crystal's single points in VASP, in r²SCAN+rVV10, r²SCAN, PBEsol and the LDA, with Bader's charges by critic2 (12 atoms): 230 s on 8 vCPUs (AMD EPYC).", "a crystal's one-shot HSE06 single point in VASP, after one in r²SCAN+rVV10, 3 runs (12 atoms): 86 to 197 s each on 8 vCPUs (AMD EPYC).", "a crystal's HSE06 single point in VASP, after one in r²SCAN+rVV10 (12 atoms): 710 s on 16 vCPUs (Intel Xeon).", "a crystal's single points in VASP, in r²SCAN+rVV10, r²SCAN, PBEsol and the LDA, with Bader's charges by critic2, 2 runs (12 atoms): 179 to 240 s each on 16 vCPUs (AMD EPYC).", "a crystal's HSE06 single point in VASP, after one in r²SCAN+rVV10, 2 runs (12 atoms): 1,148 to 1,197 s each on 32 vCPUs (AMD EPYC).", "a crystal's r²SCAN+rVV10 relaxation in VASP, with steps from PET-MAD, 2 runs (12 atoms): 330 to 446 s each on 8 vCPUs (Intel Xeon).", "a molecule's r²SCAN+rVV10 relaxation in VASP, and its single points in the other functionals (3 atoms): 457 s on 16 vCPUs (AMD EPYC)."]}